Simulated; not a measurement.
{"formula": "V4Mo2Ru3", "space_group": "P-3m1", "property": "Mössbauer parameters", "of": {"nucleus": "99Ru"}, "method": {"name": "r²SCAN", "program": "dft", "known_error": "In our tests its isomer shifts missed 11 measured ones by 0.06 mm/s on average, of a range of 1.9."}, "notes": ["The parameters are for atoms at rest. Velocities are for the γ ray of 89.4 keV. The coupling is eQVzz, for the excited level's tabulated quadrupole moment Q of +231 mb (Stone, IAEA, INDC(NDS)-0833, 2021). A site's number counts its element's sites in the structure's order.", "The isomer shift is against Ru metal, from the density at the nucleus by a straight line that is fitted to the measured shifts of 11 sites. Four of those are complex ions, which we calculated in salts of our own choice. We haven't compared this nucleus's calculated couplings with measured ones."], "values": {"sites": {"Ru1": {"isomer_shift_mm_per_s": 0.13, "quadrupole_coupling_mm_per_s": 0.05, "Vzz_1e21_V_per_m2": 0.59, "asymmetry": 0, "Vzz_axis": "along c (towards a neighbouring V)"}, "Ru2": {"isomer_shift_mm_per_s": 0.12, "quadrupole_coupling_mm_per_s": 0.43, "Vzz_1e21_V_per_m2": 5.61, "asymmetry": 0, "Vzz_axis": "along c (towards a neighbouring V)"}}, "mean_isomer_shift_mm_per_s": 0.13}, "structure": {"cell": {"a": 4.273, "c": 7.857}, "sites": [["V", "2c", 0, 0, 0.3389], ["V", "2d", "1/3", "2/3", 0.1124], ["Mo", "2d", "1/3", "2/3", 0.7772], ["Ru", "1a", 0, 0, 0], ["Ru", "2d", "1/3", "2/3", 0.4245]], "relaxed_in": "r²SCAN", "starting_structure": "a calculated one from the Alexandria database"}, "ground_state": {"method": "r²SCAN", "program": "dft", "energy_above_hull_meV_per_atom": 83, "magnetic_order": "none"}, "notes_on_the_results": {"notes": ["By Löwdin's projections, Ru1's d orbitals hold 7.27 electrons, and dxy + dx²−y² − (dxz + dyz)/2 − dz² is +0.03, with z along the axis of Vzz; Ru2's d orbitals hold 7.27 electrons, and dxy + dx²−y² − (dxz + dyz)/2 − dz² is +0.12, with z along the axis of Vzz. These counts move charge from anions to cations, so they compare only between sites with like neighbours, and to about 0.03 electron. A positive imbalance makes Vzz more positive, but uneven p orbitals, which aren't counted, often outweigh it."]}, "run_times": {"this_property": ["r²SCAN single point with electric field gradients, 2 runs (9 atoms): 12 s (1,800 k-points) and 17 s (3,600 k-points) on 16 vCPUs.", "r²SCAN single point (9 atoms, 972 k-points): 20 s on 4 vCPUs (AMD EPYC).", "Together these used 9.1 vCPU-minutes."]}}